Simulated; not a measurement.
{"formula": "Co7Ni", "space_group": "Fm-3m", "property": "electric field gradients and quadrupole couplings", "method": {"name": "r²SCAN", "program": "dft", "known_error": "In our tests on 74 crystals, none a known magnet or with a U, 83 quadrupole couplings lay typically 10% from the measured ones, but small ones can be far off, and in four salts with nearly degenerate d orbitals Fe's Mössbauer splittings were mostly 1.6 to 3 times too large."}, "notes": ["The gradients are for atoms at rest. Vzz is the tensor's principal value of largest size. A coupling is the size of eQVzz/h, for the isotope's tabulated quadrupole moment Q (Stone, IAEA, INDC(NDS)-0833, 2021). A site's number counts its element's sites in the structure's order.", "The gradients are those of the magnetic state, whose order, uneven filling of the orbitals or slight distortion can give a site a gradient or an asymmetry that the structure's symmetry forbids. Where it makes a site's atoms differ, the largest is given. An NQR line leaves out the hyperfine field of that order, which would split it.", "The remaining notes are on the crystal's structure and ground state.", "r²SCAN puts the magnetic metals Cr, Fe and Co too low in energy beside many of their compounds, so one that has been made can seem unstable, most of all where that element is among its competing phases.", "r²SCAN can give a metal moments that are too large, or that the real one lacks, and can choose the wrong order."], "values": {"sites": {"Co1": {"Vzz_1e21_V_per_m2": 0.0}, "Co2": {"Vzz_1e21_V_per_m2": 1.33, "asymmetry": 0.49, "Vzz_axis": "along ⟨110⟩ (towards a neighbouring Ni)", "isotope": "59Co", "quadrupole_coupling_size_MHz": 13.5, "highest_NQR_line_MHz": 2.82}, "Ni": {"Vzz_1e21_V_per_m2": 0.0}}}, "structure": {"cell": {"a": 7.009}, "sites": [["Co", "4a", 0, 0, 0], ["Co", "24d", 0, 0.25, 0.25], ["Ni", "4b", 0.5, 0.5, 0.5]], "relaxed_in": "r²SCAN", "starting_structure": "a calculated one from the Alexandria database"}, "ground_state": {"method": "r²SCAN", "program": "dft", "energy_above_hull_meV_per_atom": 17, "magnetic_order": "ferromagnetic"}, "notes_on_the_results": {"notes": ["By Löwdin's projections, Co2's d orbitals hold 7.74 electrons, and dxy + dx²−y² − (dxz + dyz)/2 − dz² is +0.04, with z along the axis of Vzz. These counts move charge from anions to cations, so they compare only between sites with like neighbours, and to about 0.03 electron. A positive imbalance makes Vzz more positive, but uneven p orbitals, which aren't counted, often outweigh it."]}, "run_times": {"this_property": ["r²SCAN single point with electric field gradients (8 atoms, 17×17×17 k-mesh, spin-polarised): 33 s on 16 vCPUs (AMD EPYC).", "r²SCAN single point with electric field gradients (8 atoms, 13×13×13 k-mesh, spin-polarised): 55 s on 4 vCPUs (AMD EPYC).", "r²SCAN single point (8 atoms, 1,024 k-points, spin-polarised): 36 s on 4 vCPUs (AMD EPYC).", "Together these used 15 vCPU-minutes."]}}